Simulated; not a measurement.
{"formula": "Li4CuAl3O8", "space_group": "R-3m", "property": "magnetic ground state among collinear orders", "method": {"name": "r²SCAN", "program": "dft", "known_error": "On insulators without a U in our tests, it told rightly whether a magnet has a net moment or is an antiferromagnet in 124 of 135, missed measured ordered moments by 0.4 μB on average, and gave an order to 9 of 22 that really have none. Its competing phases and elements may have used any of our builds. Put on one zero, their energies agreed within 0.13 meV per atom in nine of ten, but about one magnetic run in fifty ended in another state."}, "notes": ["The moments are spins alone, and a site's is that within a sphere whose radius is about 0.4 of its atom's shortest bond.", "A label such as O2 counts that element's sites, in the structure's order."], "caution": "Some of these results are doubtful; see the notes after them.", "values": {"magnetic_order": "antiferromagnetic", "kind_of_order_is_decided_in_this_method": true, "net_moment_μB_per_formula_unit": 0.0, "site_moments_μB": {"Cu": [1.0, -1.0], "O2": [0.14, -0.14]}, "list_of_orders": [{"order": "the ground state's order (spins opposed in 2/3 of the Cu–Cu pairs at 5.64 Å and 2/3 at 5.74 Å)", "energy_meV_per_magnetic_atom": -38}, {"order": "spins opposed in 2/3 of the Cu–Cu pairs at 5.64 Å and 1/3 at 5.74 Å", "energy_meV_per_magnetic_atom": -38}, {"order": "spins opposed in none of the Cu–Cu pairs at 5.64 Å and all at 5.74 Å", "energy_meV_per_magnetic_atom": -4.9}, {"order": "parallel spins", "energy_meV_per_magnetic_atom": 0}]}, "structure": {"cell": {"a": 5.637, "c": 14.205}, "sites": [["Li", "3a", 0, 0, 0], ["Li", "9e", 0.5, 0, 0], ["Cu", "3b", 0, 0, 0.5], ["Al", "9d", 0.5, 0, 0.5], ["O", "6c", 0, 0, 0.239], ["O", "18h", 0.1612, 0.8388, 0.0937]], "relaxed_in": "r²SCAN", "starting_structure": "a calculated one, made by putting other elements into a structure from the Materials Project or the Crystallography Open Database and relaxing it with the learned potential PET-OMat"}, "ground_state": {"method": "r²SCAN", "program": "dft", "energy_above_hull_meV_per_atom": 9}, "notes_on_the_results": {"notes": ["By their coarse meshes of k-points, the list's energies can be several meV off.", "Spins are opposed in 2/3 of the Cu–Cu pairs at 5.64 Å and in 2/3 at 5.75 Å. The spins form alternating (012) layers, 4.0 Å apart.", "This is the lowest state found from five collinear starts. The list's distances and energies, per Cu, are from rougher runs with fewer k-points, on the structure relaxed from parallel spins. With the two compared states relaxed and with the full k-points, this state lies 39 meV per Cu below parallel spins. The list leaves out the state without moments, which lies at +535.", "By our own fit to the orders' energies, the Cu–Cu pairs at 5.64 Å favour opposed spins, yet this order has 1/3 of them parallel. So a non-collinear order, which this search leaves out, is likely to be lower.", "Without a U, the gap in r²SCAN of a compound with moments on an open d shell can be several times too narrow."]}}